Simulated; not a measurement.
{"material": "amorphous Al₀.₆Lu₀.₄O₁.₅ on GaSb", "family": "amorphous insulators on silicon, germanium and other cubic channels", "design": {"channel": "GaSb", "host": "Al", "guest": "Lu", "share": 0.4, "nitrogen": 0}, "what": "one periodic stack of amorphous Al₀.₆Lu₀.₄O₁.₅ and GaSb(001), with two interfaces", "formula": "Al41Ga48Lu27O114Sb40", "method": "A stack is periodic, with two abrupt interfaces on GaSb(001), and has no native oxide, interlayer, hydrogen or fixed charge. Both of the channel's faces end in Ga. The insulator has just enough extra anions to take the electrons of the faces' cut bonds. The insulator was melted and quenched between the faces by the learned potential PET-MAD, with every mass set to 25 u, under restraints that keep the channel whole, its back bonds free of anions, the anions apart and the film unpolarised. Then r²SCAN relaxed it for up to about eight steps at one k-point, with the channel's inner planes held, and lined up the two sides by the potentials at their atoms. The insulator's edges are medians over 6 cells of the glass alone, which PET-MAD quenched and r²SCAN relaxed. They are from PBE0 with 1/ε∞ of exact exchange, in one snapshot of PET-MAD's zero-point and 300 K vibrations. The channel's edges are HSE06's at r²SCAN's lattice, with the valence edge raised as spin–orbit coupling raises r²SCAN's. The code is our DFT code, but for the channel's lattice and spin–orbit shift and the glass's ε∞, which are VASP's.", "check_against_measurements": {"summary": "This method failed its check, against internal photoemission from one group on 12 channels and photoemission from seven groups on silicon. Between channels, a change in the insulator's conduction edge over the channel's valence edge was 0.68 eV off (root mean square), where 0.5 was allowed and predicting no change gives 0.70. A change of insulator was 0.69 eV off for electrons, against 0.64, and 0.87 for holes, against 0.92. Without silica, both were about twice as far off as predicting no change. Against internal photoemission, the conduction edges of insulators other than silica lay 0.5 eV too low on silicon, on average, and 0.5 eV too high on germanium. Barriers for holes were 0.7 eV too high on average, and Al₂O₃'s and HfO₂'s on silicon 0.9 to 2.3 eV too high. Nine of the alloy channels weren't compared, SiGe among them. The channel's gap, which the barrier for electrons subtracts, is unchecked, as are the density, the permittivity and the bonds.", "properties": {}}, "caveats": ["The potential feels no long-range field, and it sets where the ions near the interface end up, and so the interface's dipole. Melting eight pairs again in r²SCAN moved their mean barriers by up to 0.7 eV, and the standard errors leave that out.", "A stack has a gap if r²SCAN gives it over 0.3 eV at its one k-point. The others are averaged in, and the mean is unsound if they are the majority.", "By our own rule, a cell is partly crystallised if its cations' strongest Bragg peak is over half a perfect crystal's. Glassy ones have 0.15 to 0.4 of it, and some lie between.", "The hybrid's gaps of these glasses can miss those of real films by about 2 eV either way. Silica's is 9.9 eV against a measured 8.9 (Afanas'ev and Stesmans, 2000)."], "against_photoemission": "This very pair wasn't compared. In the check's Al₂O₃ on GaSb, the insulator's conduction edge over the channel's valence edge is within 0.1 eV of one group's measured value, and the barrier for holes is 1.14 eV above what follows from that group's gap of the insulator. This design may miss by another amount.", "this_stack": {"electron_barrier_ev": 2.29, "hole_barrier_ev": 3.67, "r2scan_gap_at_one_k_point_ev": 1.037}, "mean_of_all_stacks": {"electron_barrier_ev": 2.357, "hole_barrier_ev": 3.603, "percent_with_a_gap": 100.0}, "partly_crystallised": false, "strongest_bragg_peak_of_the_cations": 0.166, "mean_atom_of_the_channel_faces": {"bonds_to_insulator_anions": 2.0, "bonds_to_insulator_cations": 0.188, "bonds_along_the_face": 0.0, "share_with_under_four_bonds": 0.0}, "largest_force_left_ev_angstrom": 0.078, "quench_ps": 14.1, "structure_from_learned_potential": {"lattice_angstrom": [[12.272, 0.0, 0.0], [0.0, 12.272, 0.0], [0.0, 0.0, 33.111]], "sites_fractional": [["Ga", 0.9978, 0.9954, 0.4632], ["Ga", 0.2729, 0.2904, 0.4711], ["Ga", 0.051, 0.53, 0.4627], ["Ga", 0.2396, 0.7569, 0.4574], ["Ga", 0.5384, 0.0159, 0.463], ["Ga", 0.7091, 0.2269, 0.4618], ["Ga", 0.4753, 0.488, 0.4723], ["Ga", 0.7734, 0.8192, 0.4666], ["Sb", 0.1344, 0.3768, 0.4142], ["Sb", 0.3796, 0.1326, 0.426], ["Sb", 0.1175, 0.8803, 0.4127], ["Sb", 0.3891, 0.6366, 0.4185], ["Sb", 0.6094, 0.3776, 0.4196], ["Sb", 0.8818, 0.1419, 0.4194], ["Sb", 0.6331, 0.8839, 0.4111], ["Sb", 0.8768, 0.6374, 0.4288], ["Ga", 0.0039, 0.2557, 0.3699], ["Ga", 0.2555, 0.0076, 0.3731], ["Ga", 0.9942, 0.7456, 0.3713], ["Ga", 0.261, 0.5089, 0.3714], ["Ga", 0.4942, 0.2478, 0.3716], ["Ga", 0.7635, 0.0134, 0.3703], ["Ga", 0.5054, 0.7532, 0.3692], ["Ga", 0.7521, 0.5043, 0.3758], ["Sb", 0.125, 0.125, 0.3243], ["Sb", 0.375, 0.375, 0.3243], ["Sb", 0.125, 0.625, 0.3243], ["Sb", 0.375, 0.875, 0.3243], ["Sb", 0.625, 0.125, 0.3243], ["Sb", 0.875, 0.375, 0.3243], ["Sb", 0.625, 0.625, 0.3243], ["Sb", 0.875, 0.875, 0.3243], ["Ga", 0.0, 0.0, 0.278], ["Ga", 0.25, 0.25, 0.278], ["Ga", 0.0, 0.5, 0.278], ["Ga", 0.25, 0.75, 0.278], ["Ga", 0.5, 0.0, 0.278], ["Ga", 0.75, 0.25, 0.278], ["Ga", 0.5, 0.5, 0.278], ["Ga", 0.75, 0.75, 0.278], ["Sb", 0.125, 0.375, 0.2316], ["Sb", 0.375, 0.125, 0.2316], ["Sb", 0.125, 0.875, 0.2316], ["Sb", 0.375, 0.625, 0.2316], ["Sb", 0.625, 0.375, 0.2316], ["Sb", 0.875, 0.125, 0.2316], ["Sb", 0.625, 0.875, 0.2316], ["Sb", 0.875, 0.625, 0.2316], ["Ga", 0.0, 0.25, 0.1853], ["Ga", 0.25, 0.0, 0.1853], ["Ga", 0.0, 0.75, 0.1853], ["Ga", 0.25, 0.5, 0.1853], ["Ga", 0.5, 0.25, 0.1853], ["Ga", 0.75, 0.0, 0.1853], ["Ga", 0.5, 0.75, 0.1853], ["Ga", 0.75, 0.5, 0.1853], ["Sb", 0.125, 0.125, 0.139], ["Sb", 0.375, 0.375, 0.139], ["Sb", 0.125, 0.625, 0.139], ["Sb", 0.375, 0.875, 0.139], ["Sb", 0.625, 0.125, 0.139], ["Sb", 0.875, 0.375, 0.139], ["Sb", 0.625, 0.625, 0.139], ["Sb", 0.875, 0.875, 0.139], ["Ga", 0.9994, 0.9999, 0.089], ["Ga", 0.2457, 0.2509, 0.0946], ["Ga", 0.9966, 0.5061, 0.0886], ["Ga", 0.2404, 0.754, 0.0917], ["Ga", 0.5047, 0.9955, 0.095], ["Ga", 0.7569, 0.243, 0.0922], ["Ga", 0.5036, 0.5001, 0.0933], ["Ga", 0.7579, 0.7408, 0.0918], ["Sb", 0.1228, 0.3693, 0.0466], ["Sb", 0.3684, 0.1136, 0.0543], ["Sb", 0.1131, 0.8671, 0.0398], ["Sb", 0.3726, 0.6231, 0.0494], ["Sb", 0.6265, 0.3686, 0.0489], ["Sb", 0.8614, 0.1129, 0.0401], ["Sb", 0.6207, 0.8594, 0.05], ["Sb", 0.8632, 0.6258, 0.0349], ["Ga", 0.9695, 0.2691, 0.0019], ["Ga", 0.2732, 0.9773, 0.0043], ["Ga", 0.946, 0.7917, 0.9857], ["Ga", 0.286, 0.4662, 0.0084], ["Ga", 0.4849, 0.2452, 0.0126], ["Ga", 0.7308, 0.964, 0.996], ["Ga", 0.473, 0.7614, 0.002], ["Ga", 0.7407, 0.4646, 0.9927], ["O", 0.2423, 0.7523, 0.7338], ["O", 0.4279, 0.7601, 0.6802], ["Lu", 0.8477, 0.4726, 0.8328], ["O", 0.6208, 0.1217, 0.68], ["O", 0.2608, 0.5279, 0.9607], ["Al", 0.1091, 0.4992, 0.7559], ["Lu", 0.1132, 0.1256, 0.9269], ["O", 0.8684, 0.9303, 0.48], ["O", 0.7135, 0.4636, 0.9363], ["Al", 0.1382, 0.7752, 0.8298], ["O", 0.1139, 0.8856, 0.862], ["O", 0.91, 0.5331, 0.647], ["Lu", 0.5927, 0.6856, 0.635], ["Al", 0.5855, 0.8164, 0.7628], ["Lu", 0.1526, 0.982, 0.6573], ["O", 0.3118, 0.9215, 0.6309], ["Al", 0.5531, 0.7174, 0.8956], ["Lu", 0.7775, 0.0256, 0.5267], ["O", 0.3978, 0.3668, 0.9942], ["Al", 0.8008, 0.2148, 0.8682], ["O", 0.9257, 0.3946, 0.5428], ["O", 0.2776, 0.855, 0.4991], ["O", 0.689, 0.7543, 0.878], ["O", 0.7137, 0.2992, 0.511], ["O", 0.6254, 0.6929, 0.789], ["O", 0.6216, 0.9919, 0.9563], ["Al", 0.1646, 0.5287, 0.6781], ["Al", 0.7201, 0.2822, 0.6292], ["Al", 0.0869, 0.7303, 0.7405], ["O", 0.8729, 0.6998, 0.5602], ["Al", 0.448, 0.1918, 0.8115], ["O", 0.6638, 0.8949, 0.7987], ["Al", 0.9329, 0.6496, 0.6821], ["O", 0.6684, 0.7672, 0.7195], ["Al", 0.1738, 0.5412, 0.5899], ["O", 0.6265, 0.9124, 0.6507], ["O", 0.2818, 0.3198, 0.9215], ["O", 0.2896, 0.96, 0.707], ["Al", 0.7794, 0.8024, 0.5642], ["Al", 0.8251, 0.296, 0.5444], ["O", 0.9162, 0.2409, 0.7216], ["Al", 0.1851, 0.2702, 0.7852], ["O", 0.0477, 0.6034, 0.5851], ["O", 0.571, 0.9446, 0.7284], ["O", 0.481, 0.0603, 0.6264], ["O", 0.6744, 0.2241, 0.8412], ["O", 0.7548, 0.159, 0.915], ["Lu", 0.1486, 0.0248, 0.8229], ["O", 0.1566, 0.4009, 0.5909], ["O", 0.77, 0.1408, 0.6302], ["O", 0.2569, 0.2559, 0.739], ["O", 0.0785, 0.9558, 0.5986], ["Al", 0.6331, 0.0492, 0.6274], ["O", 0.6284, 0.453, 0.7653], ["O", 0.5807, 0.2848, 0.6182], ["Al", 0.2346, 0.5227, 0.5057], ["Al", 0.5514, 0.485, 0.7192], ["O", 0.725, 0.5838, 0.6163], ["O", 0.4001, 0.8953, 0.9883], ["O", 0.8342, 0.6432, 0.8176], ["O", 0.4968, 0.8045, 0.8555], ["O", 0.0878, 0.8737, 0.7066], ["Al", 0.7511, 0.5167, 0.6627], ["O", 0.2477, 0.4784, 0.8754], ["Lu", 0.9159, 0.4064, 0.929], ["O", 0.8509, 0.0919, 0.8466], ["Lu", 0.8187, 0.9953, 0.9029], ["O", 0.2792, 0.7374, 0.8282], ["Al", 0.9403, 0.2874, 0.7712], ["O", 0.0537, 0.2198, 0.7951], ["Al", 0.8252, 0.7084, 0.8655], ["Lu", 0.4419, 0.9444, 0.6795], ["O", 0.3313, 0.4349, 0.4816], ["O", 0.5097, 0.9218, 0.5057], ["O", 0.3822, 0.4956, 0.8126], ["O", 0.8138, 0.9399, 0.7074], ["O", 0.234, 0.2504, 0.5232], ["O", 0.71, 0.8486, 0.5189], ["O", 0.1829, 0.4159, 0.7915], ["Lu", 0.5796, 0.125, 0.908], ["O", 0.0201, 0.7533, 0.9348], ["O", 0.511, 0.4896, 0.529], ["O", 0.8713, 0.1605, 0.5472], ["O", 0.7097, 0.1269, 0.7492], ["O", 0.2137, 0.1008, 0.8755], ["O", 0.9334, 0.7525, 0.7294], ["Al", 0.4056, 0.8294, 0.5188], ["Lu", 0.2288, 0.5695, 0.8255], ["O", 0.2037, 0.0441, 0.7634], ["O", 0.7556, 0.3517, 0.5853], ["O", 0.8873, 0.5911, 0.8915], ["Al", 0.3502, 0.0514, 0.8742], ["O", 0.9425, 0.7725, 0.6523], ["Lu", 0.4606, 0.233, 0.6585], ["O", 0.3333, 0.2509, 0.6118], ["O", 0.4491, 0.5796, 0.7404], ["O", 0.4361, 0.9972, 0.9111], ["O", 0.5069, 0.3221, 0.8066], ["O", 0.3091, 0.0633, 0.562], ["Lu", 0.318, 0.7428, 0.6199], ["Lu", 0.7015, 0.0687, 0.8085], ["O", 0.2308, 0.5041, 0.724], ["Lu", 0.7842, 0.679, 0.7565], ["O", 0.2062, 0.1351, 0.6752], ["O", 0.8745, 0.3378, 0.8738], ["Al", 0.0151, 0.8671, 0.8989], ["Al", 0.4949, 0.9215, 0.9484], ["O", 0.4428, 0.1621, 0.8641], ["Al", 0.6307, 0.8614, 0.8478], ["O", 0.1723, 0.6302, 0.4774], ["Al", 0.4313, 0.5941, 0.5519], ["O", 0.191, 0.784, 0.5791], ["Lu", 0.8134, 0.1173, 0.6969], ["O", 0.4611, 0.2383, 0.5376], ["O", 0.5212, 0.7759, 0.9431], ["Al", 0.6571, 0.3397, 0.8051], ["Lu", 0.3523, 0.4065, 0.7526], ["O", 0.3292, 0.9612, 0.8323], ["O", 0.7697, 0.3691, 0.6676], ["O", 0.498, 0.3768, 0.9048], ["O", 0.6736, 0.4496, 0.8457], ["Lu", 0.9331, 0.4019, 0.6939], ["O", 0.4413, 0.8687, 0.5714], ["O", 0.495, 0.2087, 0.9577], ["O", 0.813, 0.3339, 0.7943], ["Al", 0.4124, 0.3219, 0.9436], ["Lu", 0.9414, 0.068, 0.6018], ["O", 0.064, 0.6116, 0.7026], ["O", 0.0644, 0.4973, 0.9233], ["O", 0.1106, 0.4533, 0.5073], ["O", 0.868, 0.3809, 0.9898], ["Lu", 0.5813, 0.3399, 0.5544], ["Al", 0.3915, 0.9906, 0.5946], ["O", 0.4696, 0.3706, 0.7055], ["O", 0.1146, 0.848, 0.7839], ["Al", 0.1993, 0.9021, 0.742], ["O", 0.4545, 0.6401, 0.6011], ["O", 0.9662, 0.0162, 0.6656], ["O", 0.4271, 0.1184, 0.7112], ["O", 0.8603, 0.9198, 0.575], ["O", 0.4389, 0.8004, 0.7707], ["O", 0.0563, 0.2015, 0.6002], ["O", 0.9849, 0.4257, 0.7572], ["Lu", 0.1821, 0.9477, 0.5456], ["Al", 0.9432, 0.8812, 0.6913], ["Al", 0.3824, 0.7109, 0.7292], ["O", 0.0687, 0.0201, 0.5095], ["Al", 0.6831, 0.8951, 0.6979], ["O", 0.5251, 0.1004, 0.7849], ["Lu", 0.0143, 0.7765, 0.5911], ["O", 0.2854, 0.5595, 0.5536], ["Al", 0.6127, 0.4636, 0.8974], ["Al", 0.5876, 0.8873, 0.5533], ["O", 0.4375, 0.6948, 0.5158], ["Lu", 0.0773, 0.3105, 0.5475], ["O", 0.0155, 0.2633, 0.948], ["Al", 0.569, 0.0957, 0.7324], ["O", 0.5419, 0.5833, 0.8827], ["O", 0.0969, 0.4024, 0.6727], ["Lu", 0.3675, 0.3628, 0.8582], ["O", 0.6488, 0.7842, 0.5851], ["Lu", 0.8824, 0.5364, 0.5826], ["Lu", 0.1713, 0.2743, 0.6376], ["O", 0.8257, 0.5689, 0.7092], ["O", 0.6178, 0.5501, 0.6807], ["O", 0.0933, 0.665, 0.8606], ["O", 0.8383, 0.8907, 0.9665], ["Lu", 0.5459, 0.5567, 0.809], ["O", 0.8889, 0.8345, 0.8754], ["O", 0.6585, 0.0934, 0.482], ["O", 0.1014, 0.6273, 0.7806], ["O", 0.6436, 0.0114, 0.5732], ["Al", 0.3376, 0.2086, 0.5592], ["Al", 0.2051, 0.4496, 0.9235], ["O", 0.307, 0.2423, 0.8135], ["Al", 0.0257, 0.628, 0.9046], ["O", 0.2148, 0.0591, 0.9661], ["Al", 0.3843, 0.8312, 0.8211], ["Al", 0.2782, 0.1144, 0.7219], ["O", 0.6556, 0.9868, 0.8708], ["O", 0.2277, 0.5913, 0.6372], ["O", 0.9946, 0.0004, 0.917]]}, "structure_after_r2scan": {"lattice_angstrom": [[12.272, 0.0, 0.0], [0.0, 12.272, 0.0], [0.0, 0.0, 33.111]], "sites_fractional": [["Ga", 0.9946, 0.9926, 0.4626], ["Ga", 0.2708, 0.2853, 0.4698], ["Ga", 0.048, 0.5248, 0.4609], ["Ga", 0.2355, 0.752, 0.4564], ["Ga", 0.5352, 0.0124, 0.4619], ["Ga", 0.7061, 0.2238, 0.4605], ["Ga", 0.4718, 0.4841, 0.4708], ["Ga", 0.7705, 0.8152, 0.4653], ["Sb", 0.1337, 0.3739, 0.4129], ["Sb", 0.3783, 0.1302, 0.4257], ["Sb", 0.1153, 0.8781, 0.4123], ["Sb", 0.3879, 0.6355, 0.4184], ["Sb", 0.6069, 0.3753, 0.4191], ["Sb", 0.8808, 0.1411, 0.4197], ["Sb", 0.6319, 0.8821, 0.4103], ["Sb", 0.8759, 0.6352, 0.4288], ["Ga", 0.0018, 0.2537, 0.3694], ["Ga", 0.2543, 0.0059, 0.3731], ["Ga", 0.9923, 0.7435, 0.3711], ["Ga", 0.2607, 0.5081, 0.3711], ["Ga", 0.4923, 0.2457, 0.3711], ["Ga", 0.7628, 0.0124, 0.3704], ["Ga", 0.5048, 0.7521, 0.3688], ["Ga", 0.7512, 0.5034, 0.376], ["Sb", 0.125, 0.125, 0.3243], ["Sb", 0.375, 0.375, 0.3243], ["Sb", 0.125, 0.625, 0.3243], ["Sb", 0.375, 0.875, 0.3243], ["Sb", 0.625, 0.125, 0.3243], ["Sb", 0.875, 0.375, 0.3243], ["Sb", 0.625, 0.625, 0.3243], ["Sb", 0.875, 0.875, 0.3243], ["Ga", 0.0, 0.0, 0.278], ["Ga", 0.25, 0.25, 0.278], ["Ga", 0.0, 0.5, 0.278], ["Ga", 0.25, 0.75, 0.278], ["Ga", 0.5, 0.0, 0.278], ["Ga", 0.75, 0.25, 0.278], ["Ga", 0.5, 0.5, 0.278], ["Ga", 0.75, 0.75, 0.278], ["Sb", 0.125, 0.375, 0.2316], ["Sb", 0.375, 0.125, 0.2316], ["Sb", 0.125, 0.875, 0.2316], ["Sb", 0.375, 0.625, 0.2316], ["Sb", 0.625, 0.375, 0.2316], ["Sb", 0.875, 0.125, 0.2316], ["Sb", 0.625, 0.875, 0.2316], ["Sb", 0.875, 0.625, 0.2316], ["Ga", 0.0, 0.25, 0.1853], ["Ga", 0.25, 0.0, 0.1853], ["Ga", 0.0, 0.75, 0.1853], ["Ga", 0.25, 0.5, 0.1853], ["Ga", 0.5, 0.25, 0.1853], ["Ga", 0.75, 0.0, 0.1853], ["Ga", 0.5, 0.75, 0.1853], ["Ga", 0.75, 0.5, 0.1853], ["Sb", 0.125, 0.125, 0.139], ["Sb", 0.375, 0.375, 0.139], ["Sb", 0.125, 0.625, 0.139], ["Sb", 0.375, 0.875, 0.139], ["Sb", 0.625, 0.125, 0.139], ["Sb", 0.875, 0.375, 0.139], ["Sb", 0.625, 0.625, 0.139], ["Sb", 0.875, 0.875, 0.139], ["Ga", 0.9997, 0.999, 0.0888], ["Ga", 0.2449, 0.2518, 0.0944], ["Ga", 0.9973, 0.5057, 0.088], ["Ga", 0.24, 0.7537, 0.0915], ["Ga", 0.5047, 0.9953, 0.0952], ["Ga", 0.7577, 0.2427, 0.0921], ["Ga", 0.503, 0.5008, 0.0935], ["Ga", 0.7575, 0.7403, 0.0914], ["Sb", 0.1239, 0.3703, 0.0452], ["Sb", 0.3678, 0.1127, 0.0545], ["Sb", 0.1125, 0.8659, 0.0393], ["Sb", 0.3714, 0.6223, 0.0486], ["Sb", 0.6252, 0.368, 0.0493], ["Sb", 0.8617, 0.1121, 0.0398], ["Sb", 0.6192, 0.8591, 0.0499], ["Sb", 0.8625, 0.6252, 0.0337], ["Ga", 0.9699, 0.269, 0.0016], ["Ga", 0.2722, 0.9774, 0.0046], ["Ga", 0.9461, 0.7914, 0.9851], ["Ga", 0.2862, 0.4678, 0.006], ["Ga", 0.4841, 0.2445, 0.0129], ["Ga", 0.7308, 0.9632, 0.996], ["Ga", 0.4713, 0.7621, 0.0022], ["Ga", 0.7396, 0.4624, 0.9927], ["O", 0.238, 0.7483, 0.7323], ["O", 0.4233, 0.755, 0.6792], ["Lu", 0.8423, 0.4685, 0.8326], ["O", 0.6165, 0.1173, 0.6788], ["O", 0.2672, 0.5201, 0.9562], ["Al", 0.1062, 0.4973, 0.7543], ["Lu", 0.113, 0.125, 0.9263], ["O", 0.8648, 0.9268, 0.4782], ["O", 0.7099, 0.4582, 0.9364], ["Al", 0.1331, 0.7658, 0.828], ["O", 0.1098, 0.8772, 0.8602], ["O", 0.9062, 0.5296, 0.646], ["Lu", 0.5884, 0.6833, 0.6341], ["Al", 0.5807, 0.8123, 0.7622], ["Lu", 0.1478, 0.9784, 0.6565], ["O", 0.3067, 0.9158, 0.6293], ["Al", 0.5506, 0.7143, 0.8963], ["Lu", 0.7733, 0.0216, 0.5252], ["O", 0.3977, 0.3658, 0.9944], ["Al", 0.7986, 0.2123, 0.8672], ["O", 0.9216, 0.3899, 0.5407], ["O", 0.2732, 0.8501, 0.498], ["O", 0.6855, 0.751, 0.878], ["O", 0.7092, 0.2952, 0.5098], ["O", 0.6201, 0.6888, 0.7883], ["O", 0.6222, 0.9907, 0.9561], ["Al", 0.1608, 0.5237, 0.6767], ["Al", 0.7161, 0.2776, 0.6279], ["Al", 0.0836, 0.7267, 0.7399], ["O", 0.8681, 0.6947, 0.5587], ["Al", 0.4444, 0.1868, 0.8103], ["O", 0.6576, 0.8914, 0.7983], ["Al", 0.929, 0.645, 0.6818], ["O", 0.6651, 0.7624, 0.719], ["Al", 0.1694, 0.5361, 0.5881], ["O", 0.6242, 0.907, 0.6497], ["O", 0.2791, 0.3108, 0.9225], ["O", 0.2835, 0.9559, 0.7053], ["Al", 0.7747, 0.7973, 0.5628], ["Al", 0.8207, 0.2918, 0.5433], ["O", 0.9099, 0.238, 0.7207], ["Al", 0.1808, 0.2661, 0.7838], ["O", 0.0431, 0.5978, 0.5833], ["O", 0.5665, 0.9389, 0.7273], ["O", 0.4768, 0.0539, 0.6255], ["O", 0.6714, 0.2218, 0.8405], ["O", 0.7534, 0.1572, 0.9141], ["Lu", 0.1513, 0.016, 0.8228], ["O", 0.1532, 0.3955, 0.5886], ["O", 0.7668, 0.1365, 0.6288], ["O", 0.254, 0.2518, 0.7378], ["O", 0.0742, 0.9491, 0.5974], ["Al", 0.6287, 0.0435, 0.6264], ["O", 0.6235, 0.4516, 0.7654], ["O", 0.5765, 0.2776, 0.6166], ["Al", 0.2313, 0.5163, 0.5039], ["Al", 0.5475, 0.4825, 0.719], ["O", 0.7204, 0.5803, 0.6153], ["O", 0.3991, 0.8949, 0.9884], ["O", 0.8284, 0.6397, 0.8177], ["O", 0.493, 0.7988, 0.8556], ["O", 0.0829, 0.8698, 0.7057], ["Al", 0.7464, 0.5127, 0.6617], ["O", 0.2243, 0.4529, 0.8724], ["Lu", 0.9113, 0.4042, 0.9288], ["O", 0.847, 0.0892, 0.8456], ["Lu", 0.8166, 0.9935, 0.9025], ["O", 0.2752, 0.731, 0.8274], ["Al", 0.9355, 0.2854, 0.7703], ["O", 0.0489, 0.2195, 0.7938], ["Al", 0.8219, 0.7051, 0.8657], ["Lu", 0.4367, 0.939, 0.6786], ["O", 0.3283, 0.4299, 0.4792], ["O", 0.5061, 0.9169, 0.5041], ["O", 0.3786, 0.4909, 0.8149], ["O", 0.8103, 0.9343, 0.7062], ["O", 0.2307, 0.2454, 0.5217], ["O", 0.7063, 0.8442, 0.5172], ["O", 0.1803, 0.4124, 0.7892], ["Lu", 0.5784, 0.1246, 0.9076], ["O", 0.0182, 0.7516, 0.9344], ["O", 0.5068, 0.4849, 0.5274], ["O", 0.8672, 0.1565, 0.546], ["O", 0.7074, 0.1173, 0.748], ["O", 0.2138, 0.094, 0.8754], ["O", 0.9297, 0.7466, 0.7285], ["Al", 0.4018, 0.8245, 0.5174], ["Lu", 0.2227, 0.5604, 0.8263], ["O", 0.2004, 0.039, 0.7624], ["O", 0.7519, 0.3484, 0.5842], ["O", 0.8842, 0.5888, 0.8918], ["Al", 0.3502, 0.0464, 0.8741], ["O", 0.9388, 0.7672, 0.6514], ["Lu", 0.4573, 0.2283, 0.658], ["O", 0.3306, 0.2462, 0.6101], ["O", 0.4426, 0.5744, 0.7399], ["O", 0.4368, 0.996, 0.9113], ["O", 0.5023, 0.3171, 0.8053], ["O", 0.3068, 0.0587, 0.5605], ["Lu", 0.3136, 0.7372, 0.6185], ["Lu", 0.6982, 0.0651, 0.8081], ["O", 0.228, 0.4994, 0.7222], ["Lu", 0.7788, 0.6722, 0.7561], ["O", 0.2039, 0.1318, 0.6737], ["O", 0.8723, 0.3348, 0.8733], ["Al", 0.0127, 0.8641, 0.8979], ["Al", 0.4951, 0.9207, 0.9488], ["O", 0.4403, 0.1587, 0.8631], ["Al", 0.6266, 0.8576, 0.8477], ["O", 0.1693, 0.6234, 0.4751], ["Al", 0.4271, 0.5898, 0.5504], ["O", 0.1868, 0.7772, 0.5773], ["Lu", 0.8099, 0.1126, 0.6956], ["O", 0.457, 0.2344, 0.5349], ["O", 0.5199, 0.7742, 0.9437], ["Al", 0.6512, 0.3373, 0.8047], ["Lu", 0.3499, 0.4029, 0.7525], ["O", 0.3284, 0.9553, 0.8323], ["O", 0.7652, 0.3647, 0.6661], ["O", 0.4936, 0.3726, 0.9042], ["O", 0.6686, 0.4456, 0.8458], ["Lu", 0.9289, 0.3984, 0.6929], ["O", 0.4368, 0.8642, 0.5697], ["O", 0.4948, 0.2074, 0.958], ["O", 0.8082, 0.3321, 0.7934], ["Al", 0.4099, 0.3192, 0.944], ["Lu", 0.9377, 0.0617, 0.6006], ["O", 0.0606, 0.6058, 0.7021], ["O", 0.0603, 0.496, 0.9257], ["O", 0.108, 0.4456, 0.5048], ["O", 0.8656, 0.3779, 0.9898], ["Lu", 0.5767, 0.3351, 0.553], ["Al", 0.3872, 0.9853, 0.5936], ["O", 0.4671, 0.3666, 0.7049], ["O", 0.1112, 0.8424, 0.7826], ["Al", 0.1958, 0.8975, 0.741], ["O", 0.4506, 0.636, 0.5995], ["O", 0.9621, 0.0119, 0.6644], ["O", 0.4233, 0.113, 0.7103], ["O", 0.857, 0.9141, 0.5733], ["O", 0.434, 0.7961, 0.77], ["O", 0.0546, 0.1942, 0.5987], ["O", 0.9817, 0.4233, 0.7555], ["Lu", 0.179, 0.9431, 0.545], ["Al", 0.939, 0.8762, 0.6903], ["Al", 0.3774, 0.7055, 0.7285], ["O", 0.0651, 0.0162, 0.5091], ["Al", 0.6793, 0.89, 0.6972], ["O", 0.5229, 0.0965, 0.784], ["Lu", 0.0092, 0.7714, 0.5899], ["O", 0.2815, 0.5536, 0.5517], ["Al", 0.6085, 0.4594, 0.8977], ["Al", 0.5832, 0.8834, 0.5519], ["O", 0.4334, 0.6899, 0.5141], ["Lu", 0.0728, 0.3038, 0.5456], ["O", 0.0161, 0.2644, 0.9476], ["Al", 0.5654, 0.0897, 0.7316], ["O", 0.5397, 0.5802, 0.8834], ["O", 0.0926, 0.398, 0.6709], ["Lu", 0.3602, 0.3518, 0.8584], ["O", 0.6439, 0.7798, 0.5834], ["Lu", 0.878, 0.5314, 0.5815], ["Lu", 0.1683, 0.27, 0.6359], ["O", 0.8214, 0.5634, 0.7082], ["O", 0.6136, 0.5467, 0.68], ["O", 0.0899, 0.6577, 0.8606], ["O", 0.8382, 0.8899, 0.9664], ["Lu", 0.5416, 0.554, 0.8105], ["O", 0.8856, 0.8315, 0.8749], ["O", 0.6564, 0.0893, 0.48], ["O", 0.0998, 0.6242, 0.7802], ["O", 0.6394, 0.0073, 0.5719], ["Al", 0.3349, 0.2036, 0.5576], ["Al", 0.1975, 0.4386, 0.9231], ["O", 0.3021, 0.2351, 0.8124], ["Al", 0.0228, 0.6244, 0.9052], ["O", 0.2124, 0.0569, 0.9659], ["Al", 0.3808, 0.8241, 0.8209], ["Al", 0.2744, 0.1106, 0.721], ["O", 0.653, 0.9831, 0.8704], ["O", 0.2226, 0.5862, 0.6355], ["O", 0.9943, 0.9984, 0.9152]]}, "definitions": "The barrier for holes is the channel's valence edge less the insulator's, and that for electrons is the insulator's conduction edge less the channel's. By our own rule, the glass's valence edge passes over one filled level for every 20 anions, which in oxides usually puts it 0.2 to 0.7 eV under the highest, and with nitrogen can put it further. Its conduction edge passes over up to as many empty levels that are spread over fewer than ten atoms.", "run_times": ["r²SCAN and HSE06 on the channel's crystal in our DFT code (8 atoms): 64 s on 16 vCPUs (AMD EPYC).", "melt, quench and vibrations of the glass with PET-MAD, 6 runs (115 atoms): 1,601 to 2,385 s each on 4 vCPUs (AMD EPYC, Intel Xeon).", "r²SCAN relaxation of the glass in our DFT code, 6 runs (115 atoms): 140 to 464 s each on 16 vCPUs (AMD EPYC, Intel Xeon).", "levels of the glass in our DFT code, once with HSE06 and twice with dielectric-dependent PBE0, 6 runs (115 atoms): 364 to 655 s each on 16 vCPUs (AMD EPYC, Intel Xeon).", "melt and quench of the insulator on the channel with PET-MAD, 10 runs (270 atoms): 720 to 1,387 s each on 16 vCPUs (AMD EPYC, Intel Xeon).", "r²SCAN relaxation of the stack in our DFT code, 10 runs (270 atoms): 341 to 865 s each on 16 vCPUs (AMD EPYC, Intel Xeon)."]}